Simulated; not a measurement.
{"formula": "Sr3GeO", "space_group": "Pnma", "property": "point defect", "of": {"defect": "Tm on Sr's site", "site": ["Sr", "4c", 0.0073, 0.25, 0.0575]}, "method": {"name": "HSE06 supercell at one k-point, with the atoms held where r²SCAN+rVV10 left them after a search in PBEsol, and corrected for its size, with the 4f electrons of Tm held in the core, as many as Tm³⁺ has", "program": "VASP 6.6.1, with our DFT code for the band gap and the permittivities, and pydefect 0.10.1 for the correction", "known_error": "This sort of defect wasn't checked systematically, but donors' levels deeper than 0.1 eV were 0.3 eV from measured ones on average, and anion vacancies' 0.5 eV; any level at which the 4f shell of Tm gains or loses an electron is missing, and so is any charge that needs one."}, "notes": ["A shallow level's depth isn't the hybrid's own, since the model takes its mass and permittivity from the study in r²SCAN."], "caution": "Some of these results are doubtful; see the notes after them.", "structure": {"cell": {"a": 7.109, "b": 10.06, "c": 7.109}, "sites": [["Sr", "4c", 0.0073, 0.25, 0.0575], ["Sr", "8d", 0.2234, 0.0298, 0.7231], ["Ge", "4c", 0.4804, 0.25, -0.0045], ["O", "4a", 0, 0, 0]], "relaxed_in": "r²SCAN+rVV10", "starting_structure": "a measured one from the Crystallography Open Database"}, "values": {"host_band_gap_eV": 0.73, "stable_charges": [1, 0], "transition_levels": [{"charges": "+1/0", "above_valence_band_eV": 0.73, "below_conduction_band_eV": 0.0, "kind": "shallow donor"}]}, "ground_state": {"method": "r²SCAN+rVV10", "program": "our DFT code", "energy_above_hull_meV_per_atom": 0, "magnetic_order": "none"}, "notes_on_the_results": {"notes": ["Charges from +1 to −1 were calculated, in a supercell of 60 atoms whose images lie 10.1 Å apart. There, at one mean-value k-point, away from Γ, VASP relaxed nine defect structures with PBEsol, and then, with r²SCAN+rVV10, the best at each charge that the defect held. A relaxation stops, often at its first step in the second functional, once it is predicted to gain under 4 meV more in the first or 8 meV in the second, and that gain is counted. One that runs out of steps may have up to 50 meV left. The size correction (after Kumagai and Oba) uses a static permittivity of 25 to 28 by axis. Of two sites it is on the one that is lowest at a charge of +1, by 0.02 eV in PBEsol. Its other charges were started only there, and on another site its levels may differ.", "VASP then ran HSE06 on two of the defect's structures and on the perfect cell, with the atoms held. Those are the states that were stable in r²SCAN or might become so, and the hybrid hasn't tested any other charge. The valence-band top is the perfect cell's highest level, moved by r²SCAN's step from its k-point to the true top, and the gap of 0.7 eV is HSE06's by our DFT code.", "As the Fermi level rises through the gap, the defect's charge goes from +1 to 0. (+1/0) is shallow: no deeper state of its electron was found, and a hydrogen-like model with a calculated band mass of 0.23 free-electron masses binds it by under 0.01 eV. No negative state was found to be stable in the gap.", "Counting from the valence-band top, the study from r²SCAN+rVV10's energies, in the same gap, has (+1/0) shallow, under 0.01 eV from the conduction-band bottom by a hydrogen-like model.", "At a charge of +1, it has 2 O at 2.23 Å and 2 Ge at 2.95 to 3.10 Å, where Sr had 2 O at 2.55 Å and 2 Ge at 3.18 to 3.39 Å.", "The 4f electrons of Tm are held in the core, so any band edge, level or trapping that they would bring is left out. At a charge of −1 the extra electrons spread widely from each of the search's usual starting structures that settled in PBEsol, whose conduction band lies too low. So four distorted starting structures were relaxed again at a k-point where that band lies 0.41 eV higher. None gave a settled structure with those electrons localised in the gap. A DX centre isn't ruled out.", "Places off the site weren't searched at a charge of +1, and so small an ion may lie lower at one. Only the nearest neighbours are listed, so longer bonds may be left out.", "The remaining notes are on the crystal's structure and ground state.", "At its size, the gap in r²SCAN+rVV10 is typically 20 to 40% too narrow, by our tests, and can be under half the real one."]}, "run_times": {"this_property": ["Our DFT code, r²SCAN single point, 2 runs (20 atoms): 15 s (24 k-points) and 24 s (72 k-points) on 4 vCPUs (AMD EPYC).", "Our DFT code, r²SCAN single point with band energies (20 atoms, 54 k-points, bands at 74 k-points): 22 s on 16 vCPUs (AMD EPYC).", "Our DFT code, r²SCAN single point with band energies, 2 runs (20 atoms): 18 s (32 k-points, bands at 4 k-points) and 21 s (54 k-points, bands at 5 k-points) on 4 vCPUs (AMD EPYC).", "Our DFT code, HSE06 single point (20 atoms, 32 k-points): 92 s on 32 vCPUs (AMD EPYC).", "Our DFT code, r²SCAN DFPT Γ-point phonons, permittivity and Born charges with their ground state (20 atoms, 72 k-points): 42 min on 16 vCPUs (AMD EPYC).", "Our DFT code, r²SCAN DFPT permittivity and Born charges with their ground state (20 atoms, 294 k-points, further k-points of its own for the field's response): 8.3 min on 16 vCPUs (AMD EPYC).", "pydefect, finite-size charge corrections, 10 runs: 2 to 3 s each on 4 vCPUs, summing to 22 s.", "Its runs, timed or not, include those on the perfect crystal, and the semilocal search for the defect's structures."]}}